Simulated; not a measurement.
{"formula": "WFe14Si", "space_group": "Cmmm", "property": "Bader charges", "method": {"name": "r²SCAN, with Bader's analysis of the density", "program": "our DFT code", "known_error": "In our tests on over 100 crystals, our DFT code's and VASP's mean charges of an element differed by 0.01 e in the median, and by about 0.3 e at most, in perchlorates, where our DFT code's match a calculation with all the electrons."}, "notes": ["Sites are numbered by element in the order of the structure's list, and are given only where an element's atoms differ by 0.05 e or more.", "A Bader charge is not an oxidation state: in a salt it's usually smaller, and in an alloy it also counts how the atoms share the space.", "Our own script averages the atoms' charges, and gives any maximum of the density on a bond between two like atoms of a non-metal or metalloid to those atoms.", "Electrons between the atoms, as in an electride, count as an atom's unless the density has a maximum there.", "The values leave out spin–orbit coupling.", "The remaining notes are on the crystal's structure and ground state.", "r²SCAN puts the magnetic metals Cr, Fe and Co too low in energy beside many of their compounds, so one that has been made can seem unstable, most of all where that element is among its competing phases.", "r²SCAN can give a metal moments that are too large, or that the real one lacks, and can choose the wrong order."], "values": {"mean_charges_e": {"W": 0.24, "Fe": 0.01, "Si": -0.36}, "charges_of_unlike_sites_e": {"Fe1": 0.01, "Fe2": 0.01, "Fe3": -0.08, "Fe4": 0.03, "Fe5": 0.07, "Fe6": -0.03}, "mean_basin_volumes_Å3": {"W": 14.9, "Fe": 11.5, "Si": 13.8}}, "structure": {"cell": {"a": 5.773, "b": 8.104, "c": 8.102}, "sites": [["W", "2a", 0, 0, 0], ["Fe", "2c", 0.5, 0, 0.5], ["Fe", "2d", 0, 0, 0.5], ["Fe", "4e", 0.25, 0.25, 0], ["Fe", "4f", 0.25, 0.25, 0.5], ["Fe", "8n", 0, 0.2523, 0.2486], ["Fe", "8o", 0.2517, 0, 0.2547], ["Si", "2b", 0.5, 0, 0]], "relaxed_in": "r²SCAN", "starting_structure": "a calculated one from the Alexandria database"}, "ground_state": {"method": "r²SCAN", "program": "our DFT code", "energy_above_hull_meV_per_atom": 57, "magnetic_order": "ferrimagnetic"}, "run_times": {"this_property": ["Our DFT code, r²SCAN single point with Bader charges (16 atoms, 1,024 k-points, spin-polarised): 1.8 min on 16 vCPUs (AMD EPYC)."]}}